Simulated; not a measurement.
{"material": "amorphous BaO on SiGe", "family": "amorphous insulators on silicon, germanium and other cubic channels", "design": {"channel": "SiGe", "host": "Ba", "guest": null, "share": 0.1, "nitrogen": 0}, "what": "one periodic stack of amorphous BaO and SiGe(001), with two interfaces", "formula": "Ba51Ge44O67Si44", "method": "A stack is periodic, with two abrupt interfaces on SiGe(001), and has no native oxide, interlayer, hydrogen or fixed charge. The insulator has just enough extra anions to take the electrons of the faces' cut bonds. The channel is an unstrained, ordered cell of eight atoms, and not a random alloy. The insulator was melted and quenched between the faces by the learned potential PET-MAD, with every mass set to 25 u, under restraints that keep the channel whole, its back bonds free of anions, the anions apart and the film unpolarised. Then r²SCAN relaxed it for up to about eight steps at one k-point, with the channel's inner planes held, and lined up the two sides by the potentials at their atoms. The insulator's edges are medians over 6 cells of the glass alone, which PET-MAD quenched and r²SCAN relaxed. They are from PBE0 with 1/ε∞ of exact exchange, in one snapshot of PET-MAD's zero-point and 300 K vibrations. The channel's edges are HSE06's at r²SCAN's lattice, with the valence edge raised as spin–orbit coupling raises r²SCAN's. The code is our DFT code, but for the channel's lattice and spin–orbit shift and the glass's ε∞, which are VASP's.", "check_against_measurements": {"summary": "This method failed its check, against internal photoemission from one group on 12 channels and photoemission from seven groups on silicon. Between channels, a change in the insulator's conduction edge over the channel's valence edge was 0.68 eV off (root mean square), where 0.5 was allowed and predicting no change gives 0.70. A change of insulator was 0.69 eV off for electrons, against 0.64, and 0.87 for holes, against 0.92. Without silica, both were about twice as far off as predicting no change. Against internal photoemission, the conduction edges of insulators other than silica lay 0.5 eV too low on silicon, on average, and 0.5 eV too high on germanium. Barriers for holes were 0.7 eV too high on average, and Al₂O₃'s and HfO₂'s on silicon 0.9 to 2.3 eV too high. Nine of the alloy channels weren't compared, SiGe among them. The channel's gap, which the barrier for electrons subtracts, is unchecked, as are the density, the permittivity and the bonds.", "properties": {}}, "caveats": ["The potential feels no long-range field, and it sets where the ions near the interface end up, and so the interface's dipole. Melting eight pairs again in r²SCAN moved their mean barriers by up to 0.7 eV, and the standard errors leave that out.", "A stack has a gap if r²SCAN gives it over 0.3 eV at its one k-point. The others are averaged in, and the mean is unsound if they are the majority.", "By our own rule, a cell is partly crystallised if its cations' strongest Bragg peak is over half a perfect crystal's. Glassy ones have 0.15 to 0.4 of it, and some lie between.", "The hybrid's gaps of these glasses can miss those of real films by about 2 eV either way. Silica's is 9.9 eV against a measured 8.9 (Afanas'ev and Stesmans, 2000)."], "this_stack": {"electron_barrier_ev": 0.43, "hole_barrier_ev": 2.386, "r2scan_gap_at_one_k_point_ev": 0.046}, "mean_of_all_stacks": {"electron_barrier_ev": 0.927, "hole_barrier_ev": 1.889, "percent_with_a_gap": 80.0}, "partly_crystallised": false, "strongest_bragg_peak_of_the_cations": 0.255, "mean_atom_of_the_channel_faces": {"bonds_to_insulator_anions": 2.125, "bonds_to_insulator_cations": 0.0, "bonds_along_the_face": 0.0, "share_with_under_four_bonds": 0.0}, "largest_force_left_ev_angstrom": 0.288, "quench_ps": 13.8, "structure_from_learned_potential": {"lattice_angstrom": [[11.106, 0.0, 0.0], [0.0, 11.106, 0.0], [0.0, 0.0, 38.847]], "sites_fractional": [["Si", 0.9831, 0.9746, 0.3571], ["Ge", 0.2813, 0.2586, 0.3574], ["Si", 0.0663, 0.4871, 0.3724], ["Ge", 0.2338, 0.7169, 0.359], ["Si", 0.5314, 0.0065, 0.3553], ["Ge", 0.7413, 0.2244, 0.36], ["Si", 0.4819, 0.4779, 0.357], ["Ge", 0.783, 0.7508, 0.3567], ["Si", 0.1278, 0.3717, 0.3243], ["Ge", 0.3902, 0.1165, 0.3209], ["Si", 0.1264, 0.8701, 0.3231], ["Ge", 0.3777, 0.6151, 0.321], ["Si", 0.6278, 0.3732, 0.3237], ["Ge", 0.8832, 0.1191, 0.3219], ["Si", 0.6322, 0.8634, 0.322], ["Ge", 0.9008, 0.6054, 0.322], ["Si", 0.0044, 0.2507, 0.2875], ["Ge", 0.2476, 0.9997, 0.287], ["Si", 0.0038, 0.749, 0.2861], ["Ge", 0.2438, 0.4969, 0.2857], ["Si", 0.5069, 0.251, 0.2863], ["Ge", 0.7473, 0.9988, 0.2859], ["Si", 0.5022, 0.7472, 0.2867], ["Ge", 0.749, 0.5025, 0.2871], ["Si", 0.1223, 0.125, 0.2502], ["Ge", 0.3778, 0.375, 0.2502], ["Si", 0.1223, 0.625, 0.2502], ["Ge", 0.3778, 0.875, 0.2502], ["Si", 0.6223, 0.125, 0.2502], ["Ge", 0.8778, 0.375, 0.2502], ["Si", 0.6223, 0.625, 0.2502], ["Ge", 0.8778, 0.875, 0.2502], ["Si", 0.0027, 0.0, 0.2144], ["Ge", 0.2472, 0.25, 0.2144], ["Si", 0.0027, 0.5, 0.2144], ["Ge", 0.2472, 0.75, 0.2144], ["Si", 0.5027, 0.0, 0.2144], ["Ge", 0.7472, 0.25, 0.2144], ["Si", 0.5027, 0.5, 0.2144], ["Ge", 0.7472, 0.75, 0.2144], ["Si", 0.1223, 0.375, 0.1787], ["Ge", 0.3778, 0.125, 0.1787], ["Si", 0.1223, 0.875, 0.1787], ["Ge", 0.3778, 0.625, 0.1787], ["Si", 0.6223, 0.375, 0.1787], ["Ge", 0.8778, 0.125, 0.1787], ["Si", 0.6223, 0.875, 0.1787], ["Ge", 0.8778, 0.625, 0.1787], ["Si", 0.0027, 0.25, 0.1429], ["Ge", 0.2472, 0.0, 0.1429], ["Si", 0.0027, 0.75, 0.1429], ["Ge", 0.2472, 0.5, 0.1429], ["Si", 0.5027, 0.25, 0.1429], ["Ge", 0.7472, 0.0, 0.1429], ["Si", 0.5027, 0.75, 0.1429], ["Ge", 0.7472, 0.5, 0.1429], ["Si", 0.1223, 0.125, 0.1072], ["Ge", 0.3778, 0.375, 0.1072], ["Si", 0.1223, 0.625, 0.1072], ["Ge", 0.3778, 0.875, 0.1072], ["Si", 0.6223, 0.125, 0.1072], ["Ge", 0.8778, 0.375, 0.1072], ["Si", 0.6223, 0.625, 0.1072], ["Ge", 0.8778, 0.875, 0.1072], ["Si", 0.9966, 0.0064, 0.0712], ["Ge", 0.2469, 0.2484, 0.0709], ["Si", 0.0059, 0.4941, 0.0694], ["Ge", 0.2465, 0.7505, 0.071], ["Si", 0.4997, 0.0029, 0.0698], ["Ge", 0.7489, 0.2456, 0.0708], ["Si", 0.5043, 0.4998, 0.0711], ["Ge", 0.7462, 0.7496, 0.0708], ["Si", 0.1181, 0.3578, 0.0322], ["Ge", 0.3774, 0.1325, 0.0328], ["Si", 0.113, 0.8731, 0.0369], ["Ge", 0.3835, 0.6306, 0.036], ["Si", 0.6211, 0.37, 0.035], ["Ge", 0.8965, 0.1488, 0.0332], ["Si", 0.619, 0.8761, 0.0341], ["Ge", 0.8817, 0.6238, 0.0354], ["Si", 0.0881, 0.2468, 0.9781], ["Ge", 0.2196, 0.0167, 0.0024], ["Si", 0.973, 0.7731, 0.0], ["Ge", 0.2664, 0.4824, 0.0042], ["Si", 0.4813, 0.2785, 0.9959], ["Ge", 0.7693, 0.9974, 0.0032], ["Si", 0.5245, 0.7264, 0.9977], ["Ge", 0.7367, 0.5131, 0.0005], ["O", 0.2795, 0.7351, 0.4026], ["Ba", 0.9848, 0.6579, 0.4298], ["O", 0.0174, 0.9544, 0.8767], ["O", 0.2379, 0.2557, 0.8678], ["O", 0.7503, 0.9909, 0.8134], ["O", 0.4156, 0.1251, 0.7176], ["Ba", 0.3858, 0.7423, 0.864], ["O", 0.1476, 0.4548, 0.406], ["O", 0.2547, 0.2038, 0.3995], ["O", 0.7788, 0.2425, 0.4044], ["O", 0.0288, 0.5107, 0.6959], ["O", 0.0809, 0.1786, 0.6992], ["O", 0.6731, 0.4038, 0.7727], ["Ba", 0.9965, 0.5165, 0.932], ["Ba", 0.5043, 0.9483, 0.5054], ["Ba", 0.9172, 0.1216, 0.8377], ["O", 0.308, 0.4496, 0.7823], ["O", 0.6254, 0.1103, 0.3692], ["Ba", 0.612, 0.3015, 0.7032], ["O", 0.9303, 0.4661, 0.3856], ["O", 0.3961, 0.3958, 0.9878], ["Ba", 0.8626, 0.8796, 0.9214], ["O", 0.7703, 0.1413, 0.7243], ["O", 0.4696, 0.7614, 0.9605], ["Ba", 0.285, 0.0544, 0.8303], ["Ba", 0.801, 0.7048, 0.505], ["Ba", 0.5367, 0.5128, 0.5128], ["Ba", 0.0631, 0.3088, 0.6483], ["Ba", 0.8587, 0.6598, 0.6679], ["O", 0.7774, 0.4795, 0.9573], ["O", 0.5551, 0.3733, 0.461], ["Ba", 0.8003, 0.4413, 0.8352], ["Ba", 0.2053, 0.9508, 0.7063], ["O", 0.9766, 0.3227, 0.8046], ["Ba", 0.0764, 0.6495, 0.7463], ["O", 0.3392, 0.6288, 0.6025], ["O", 0.6501, 0.0788, 0.4727], ["Ba", 0.5034, 0.1763, 0.4309], ["O", 0.3319, 0.9265, 0.653], ["Ba", 0.2436, 0.6077, 0.6659], ["O", 0.2029, 0.6175, 0.8845], ["Ba", 0.6089, 0.0673, 0.8622], ["O", 0.3206, 0.5135, 0.5055], ["Ba", 0.3345, 0.3854, 0.9196], ["O", 0.3112, 0.7322, 0.7169], ["O", 0.01, 0.8247, 0.7105], ["Ba", 0.3394, 0.4778, 0.4382], ["Ba", 0.4954, 0.3774, 0.8139], ["O", 0.3249, 0.0086, 0.4694], ["Ba", 0.7118, 0.7639, 0.8296], ["O", 0.3712, 0.9701, 0.8842], ["Ba", 0.5824, 0.0583, 0.765], ["Ba", 0.0599, 0.0599, 0.5821], ["O", 0.6847, 0.5198, 0.6821], ["Ba", 0.1141, 0.9638, 0.495], ["O", 0.976, 0.2876, 0.9548], ["O", 0.6583, 0.8482, 0.8913], ["O", 0.0935, 0.6319, 0.3649], ["O", 0.2088, 0.2635, 0.9553], ["Ba", 0.0228, 0.2519, 0.4187], ["Ba", 0.3666, 0.8696, 0.5933], ["O", 0.9503, 0.825, 0.4715], ["O", 0.5604, 0.5801, 0.8502], ["Ba", 0.7214, 0.4743, 0.417], ["Ba", 0.2503, 0.9731, 0.4092], ["O", 0.2063, 0.2047, 0.5982], ["Ba", 0.8251, 0.9834, 0.4366], ["O", 0.1816, 0.8637, 0.553], ["O", 0.578, 0.2436, 0.6419], ["O", 0.4839, 0.0619, 0.5665], ["Ba", 0.1721, 0.0816, 0.9121], ["Ba", 0.3856, 0.6809, 0.7743], ["O", 0.2153, 0.5298, 0.9632], ["O", 0.8848, 0.6866, 0.7836], ["Ba", 0.2089, 0.6226, 0.5507], ["O", 0.864, 0.6204, 0.8797], ["Ba", 0.0516, 0.7504, 0.8474], ["O", 0.6316, 0.6319, 0.9877], ["O", 0.9132, 0.1435, 0.6209], ["O", 0.882, 0.8763, 0.3698], ["O", 0.7473, 0.715, 0.4004], ["Ba", 0.7701, 0.2613, 0.4881], ["Ba", 0.6985, 0.5998, 0.7445], ["Ba", 0.2707, 0.3051, 0.7283], ["O", 0.5226, 0.2292, 0.9586], ["O", 0.3949, 0.3691, 0.3717], ["Ba", 0.3708, 0.1585, 0.6479], ["O", 0.8416, 0.5262, 0.4719], ["Ba", 0.4988, 0.9841, 0.9433], ["O", 0.2757, 0.9631, 0.9627], ["Ba", 0.915, 0.3073, 0.743], ["Ba", 0.8315, 0.8868, 0.7509], ["O", 0.5176, 0.5511, 0.3913], ["Ba", 0.2394, 0.7429, 0.9449], ["Ba", 0.7575, 0.2536, 0.9395], ["O", 0.7641, 0.2445, 0.8715], ["O", 0.4722, 0.9565, 0.3904], ["O", 0.8682, 0.8713, 0.9908], ["Ba", 0.6708, 0.1802, 0.5904], ["O", 0.3325, 0.3961, 0.671], ["O", 0.0879, 0.0999, 0.9859], ["Ba", 0.5264, 0.7579, 0.4208], ["O", 0.028, 0.035, 0.3926], ["O", 0.7289, 0.0308, 0.9596], ["Ba", 0.6536, 0.6282, 0.913], ["O", 0.4778, 0.1438, 0.8147], ["Ba", 0.5124, 0.4668, 0.6264], ["Ba", 0.5141, 0.8533, 0.6956], ["Ba", 0.8743, 0.0322, 0.6765], ["O", 0.738, 0.833, 0.6898], ["O", 0.5912, 0.7375, 0.4852], ["O", 0.5855, 0.8023, 0.7618], ["O", 0.5486, 0.3611, 0.5664], ["O", 0.253, 0.801, 0.8139], ["Ba", 0.1608, 0.4211, 0.8322], ["O", 0.9517, 0.138, 0.4733], ["Ba", 0.3642, 0.2434, 0.5499], ["O", 0.0143, 0.7286, 0.9621]]}, "structure_after_r2scan": {"lattice_angstrom": [[11.106, 0.0, 0.0], [0.0, 11.106, 0.0], [0.0, 0.0, 38.847]], "sites_fractional": [["Si", 0.9824, 0.9806, 0.357], ["Ge", 0.2793, 0.2633, 0.3577], ["Si", 0.0601, 0.4949, 0.3694], ["Ge", 0.2323, 0.7235, 0.358], ["Si", 0.527, 0.0125, 0.3564], ["Ge", 0.7372, 0.2273, 0.36], ["Si", 0.4786, 0.4841, 0.357], ["Ge", 0.7738, 0.7665, 0.3578], ["Si", 0.1285, 0.3715, 0.3235], ["Ge", 0.3883, 0.1217, 0.3212], ["Si", 0.127, 0.8762, 0.3233], ["Ge", 0.3764, 0.6199, 0.3207], ["Si", 0.6245, 0.3742, 0.3247], ["Ge", 0.8798, 0.123, 0.3221], ["Si", 0.6264, 0.8712, 0.3217], ["Ge", 0.879, 0.6263, 0.3204], ["Si", 0.0038, 0.2505, 0.287], ["Ge", 0.2489, 0.0016, 0.2866], ["Si", 0.0067, 0.7523, 0.2861], ["Ge", 0.245, 0.4975, 0.2855], ["Si", 0.5067, 0.2526, 0.2861], ["Ge", 0.7479, 0.0004, 0.2858], ["Si", 0.5021, 0.7484, 0.2863], ["Ge", 0.7462, 0.498, 0.287], ["Si", 0.1223, 0.125, 0.2502], ["Ge", 0.3778, 0.375, 0.2502], ["Si", 0.1223, 0.625, 0.2502], ["Ge", 0.3778, 0.875, 0.2502], ["Si", 0.6223, 0.125, 0.2502], ["Ge", 0.8778, 0.375, 0.2502], ["Si", 0.6223, 0.625, 0.2502], ["Ge", 0.8778, 0.875, 0.2502], ["Si", 0.0027, 0.0, 0.2144], ["Ge", 0.2472, 0.25, 0.2144], ["Si", 0.0027, 0.5, 0.2144], ["Ge", 0.2472, 0.75, 0.2144], ["Si", 0.5027, 0.0, 0.2144], ["Ge", 0.7472, 0.25, 0.2144], ["Si", 0.5027, 0.5, 0.2144], ["Ge", 0.7472, 0.75, 0.2144], ["Si", 0.1223, 0.375, 0.1787], ["Ge", 0.3778, 0.125, 0.1787], ["Si", 0.1223, 0.875, 0.1787], ["Ge", 0.3778, 0.625, 0.1787], ["Si", 0.6223, 0.375, 0.1787], ["Ge", 0.8778, 0.125, 0.1787], ["Si", 0.6223, 0.875, 0.1787], ["Ge", 0.8778, 0.625, 0.1787], ["Si", 0.0027, 0.25, 0.1429], ["Ge", 0.2472, 0.0, 0.1429], ["Si", 0.0027, 0.75, 0.1429], ["Ge", 0.2472, 0.5, 0.1429], ["Si", 0.5027, 0.25, 0.1429], ["Ge", 0.7472, 0.0, 0.1429], ["Si", 0.5027, 0.75, 0.1429], ["Ge", 0.7472, 0.5, 0.1429], ["Si", 0.1223, 0.125, 0.1072], ["Ge", 0.3778, 0.375, 0.1072], ["Si", 0.1223, 0.625, 0.1072], ["Ge", 0.3778, 0.875, 0.1072], ["Si", 0.6223, 0.125, 0.1072], ["Ge", 0.8778, 0.375, 0.1072], ["Si", 0.6223, 0.625, 0.1072], ["Ge", 0.8778, 0.875, 0.1072], ["Si", 0.9956, 0.0078, 0.0714], ["Ge", 0.2476, 0.2482, 0.0712], ["Si", 0.006, 0.4942, 0.0699], ["Ge", 0.2467, 0.7513, 0.0716], ["Si", 0.4998, 0.0022, 0.0701], ["Ge", 0.7496, 0.2448, 0.0715], ["Si", 0.5031, 0.5012, 0.0713], ["Ge", 0.7462, 0.75, 0.0713], ["Si", 0.1185, 0.3584, 0.0327], ["Ge", 0.3789, 0.1321, 0.033], ["Si", 0.1153, 0.8754, 0.0378], ["Ge", 0.3825, 0.6334, 0.036], ["Si", 0.6243, 0.3711, 0.0364], ["Ge", 0.8982, 0.1527, 0.033], ["Si", 0.6204, 0.8766, 0.0345], ["Ge", 0.883, 0.6254, 0.0363], ["Si", 0.1004, 0.2483, 0.9788], ["Ge", 0.2225, 0.0154, 0.0026], ["Si", 0.9758, 0.7754, 0.0015], ["Ge", 0.2679, 0.4822, 0.0052], ["Si", 0.4851, 0.2811, 0.9977], ["Ge", 0.7722, 0.9971, 0.0046], ["Si", 0.5266, 0.7275, 0.9987], ["Ge", 0.7387, 0.5143, 0.0018], ["O", 0.27, 0.7384, 0.4022], ["Ba", 0.9857, 0.6773, 0.4271], ["O", 0.0182, 0.9661, 0.8781], ["O", 0.2458, 0.2724, 0.8707], ["O", 0.752, 0.0014, 0.8139], ["O", 0.4401, 0.1914, 0.7206], ["Ba", 0.3985, 0.7637, 0.8666], ["O", 0.131, 0.4668, 0.4051], ["O", 0.2492, 0.21, 0.3994], ["O", 0.7784, 0.2536, 0.4034], ["O", 0.9725, 0.5252, 0.7057], ["O", 0.1022, 0.2031, 0.7015], ["O", 0.6771, 0.4242, 0.7766], ["Ba", 0.9986, 0.5221, 0.9323], ["Ba", 0.5059, 0.9598, 0.5062], ["Ba", 0.9194, 0.1327, 0.8393], ["O", 0.3042, 0.4771, 0.7848], ["O", 0.6248, 0.1115, 0.3709], ["Ba", 0.6282, 0.3268, 0.7056], ["O", 0.9185, 0.4839, 0.3775], ["O", 0.4024, 0.4005, 0.9906], ["Ba", 0.8653, 0.8796, 0.9218], ["O", 0.7805, 0.1593, 0.7268], ["O", 0.475, 0.7634, 0.961], ["Ba", 0.2922, 0.0741, 0.8311], ["Ba", 0.8114, 0.7135, 0.5049], ["Ba", 0.5309, 0.5297, 0.5128], ["Ba", 0.0814, 0.3244, 0.6459], ["Ba", 0.8486, 0.6704, 0.6658], ["O", 0.7829, 0.481, 0.9589], ["O", 0.5534, 0.3857, 0.4617], ["Ba", 0.8018, 0.4483, 0.8384], ["Ba", 0.2204, 0.9633, 0.7116], ["O", 0.9825, 0.3359, 0.8088], ["Ba", 0.0848, 0.6642, 0.7461], ["O", 0.3482, 0.6629, 0.6021], ["O", 0.6456, 0.0909, 0.4717], ["Ba", 0.4912, 0.1884, 0.4324], ["O", 0.336, 0.9306, 0.6557], ["Ba", 0.2394, 0.6559, 0.6609], ["O", 0.21, 0.638, 0.8848], ["Ba", 0.6121, 0.0777, 0.8633], ["O", 0.3197, 0.5613, 0.4996], ["Ba", 0.3482, 0.3862, 0.9222], ["O", 0.3058, 0.7392, 0.7197], ["O", 0.0273, 0.853, 0.7132], ["Ba", 0.328, 0.4981, 0.4366], ["Ba", 0.4948, 0.394, 0.8145], ["O", 0.3261, 0.0337, 0.4694], ["Ba", 0.7228, 0.7724, 0.8316], ["O", 0.3822, 0.9916, 0.885], ["Ba", 0.589, 0.0737, 0.764], ["Ba", 0.0877, 0.0334, 0.5977], ["O", 0.6454, 0.5809, 0.6828], ["Ba", 0.112, 0.9943, 0.497], ["O", 0.9949, 0.2905, 0.9531], ["O", 0.6554, 0.8561, 0.8919], ["O", 0.0923, 0.6365, 0.36], ["O", 0.2283, 0.2578, 0.9591], ["Ba", 0.0164, 0.2617, 0.4176], ["Ba", 0.395, 0.8917, 0.5955], ["O", 0.9613, 0.8418, 0.4715], ["O", 0.5677, 0.587, 0.8531], ["Ba", 0.7202, 0.4837, 0.4165], ["Ba", 0.2449, 0.9779, 0.4112], ["O", 0.227, 0.1979, 0.6039], ["Ba", 0.8221, 0.9959, 0.4374], ["O", 0.2071, 0.8991, 0.5528], ["O", 0.5819, 0.2709, 0.6447], ["O", 0.512, 0.0739, 0.5676], ["Ba", 0.1797, 0.0892, 0.9132], ["Ba", 0.397, 0.697, 0.776], ["O", 0.2169, 0.5242, 0.9635], ["O", 0.9086, 0.7144, 0.7886], ["Ba", 0.2151, 0.6651, 0.5481], ["O", 0.867, 0.638, 0.8819], ["Ba", 0.0628, 0.7677, 0.8468], ["O", 0.6311, 0.6297, 0.9891], ["O", 0.9218, 0.1604, 0.6221], ["O", 0.884, 0.8801, 0.3705], ["O", 0.7405, 0.7268, 0.4007], ["Ba", 0.7609, 0.2744, 0.4881], ["Ba", 0.7405, 0.6035, 0.7473], ["Ba", 0.278, 0.3474, 0.7272], ["O", 0.5289, 0.2348, 0.9602], ["O", 0.3886, 0.3776, 0.3717], ["Ba", 0.3844, 0.1679, 0.6546], ["O", 0.8505, 0.5448, 0.4668], ["Ba", 0.504, 0.9893, 0.9452], ["O", 0.2781, 0.961, 0.9631], ["Ba", 0.9397, 0.3146, 0.7441], ["Ba", 0.8386, 0.9015, 0.752], ["O", 0.5149, 0.5589, 0.3911], ["Ba", 0.243, 0.7399, 0.9468], ["Ba", 0.7698, 0.2533, 0.9432], ["O", 0.7697, 0.254, 0.8747], ["O", 0.466, 0.9606, 0.391], ["O", 0.8705, 0.8716, 0.9919], ["Ba", 0.6855, 0.208, 0.5934], ["O", 0.3006, 0.4344, 0.6661], ["O", 0.0921, 0.1009, 0.9865], ["Ba", 0.5243, 0.7657, 0.4231], ["O", 0.0272, 0.0416, 0.3924], ["O", 0.7328, 0.0311, 0.961], ["Ba", 0.6559, 0.6336, 0.9145], ["O", 0.4866, 0.1583, 0.8147], ["Ba", 0.4969, 0.4858, 0.6255], ["Ba", 0.5408, 0.7964, 0.6929], ["Ba", 0.883, 0.0496, 0.678], ["O", 0.7542, 0.8563, 0.6888], ["O", 0.5999, 0.754, 0.4857], ["O", 0.608, 0.7939, 0.76], ["O", 0.5418, 0.3764, 0.5661], ["O", 0.2736, 0.8321, 0.8158], ["Ba", 0.1646, 0.4403, 0.8361], ["O", 0.945, 0.1532, 0.4714], ["Ba", 0.3723, 0.2382, 0.5532], ["O", 0.0188, 0.7291, 0.9639]]}, "definitions": "The barrier for holes is the channel's valence edge less the insulator's, and that for electrons is the insulator's conduction edge less the channel's. By our own rule, the glass's valence edge passes over one filled level for every 20 anions, which in oxides usually puts it 0.2 to 0.7 eV under the highest, and with nitrogen can put it further. Its conduction edge passes over up to as many empty levels that are spread over fewer than ten atoms.", "run_times": ["r²SCAN and HSE06 on the channel's crystal in our DFT code (8 atoms): 40 s on 16 vCPUs (AMD EPYC).", "melt, quench and vibrations of the glass with PET-MAD, 6 runs (88 atoms): 935 to 1,506 s each on 4 vCPUs (AMD EPYC).", "r²SCAN relaxation of the glass in our DFT code, 6 runs (88 atoms): 201 to 2,735 s each on 16 vCPUs (AMD EPYC, Intel Xeon).", "levels of the glass in our DFT code, once with HSE06 and twice with dielectric-dependent PBE0, 6 runs (88 atoms): 299 to 526 s each on 16 vCPUs (AMD EPYC, Intel Xeon).", "melt and quench of the insulator on the channel with PET-MAD, 10 runs (206 atoms): 515 to 1,121 s each on 16 vCPUs (AMD EPYC, Intel Xeon).", "r²SCAN relaxation of the stack in our DFT code, 10 runs (206 atoms): 243 to 669 s each on 16 vCPUs (AMD EPYC, Intel Xeon)."]}